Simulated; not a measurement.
{"formula": "CsLuW2O8", "space_group": "P2/c", "property": "band gap under pressure", "method": {"name": "r²SCAN, from cells of slightly less and more volume with the shape and atoms relaxed, at 0 K", "program": "dft", "known_error": "In our tests of r²SCAN on nine mostly stiff crystals without moments, the gap's dE/d ln V was on average 1.0 eV from the measured one and its dE/dP 7 meV per GPa, though a soft crystal's error per GPa can be many times that."}, "notes": ["The slopes leave out spin–orbit coupling, which can change them.", "The remaining notes are on the crystal's structure and ground state.", "In a wide-gap oxide of Ti, V, Nb, Ta, Mo or W, the gap in r²SCAN is typically 0 to 15% below the measured edge of absorption, by our tests."], "caution": "Some of these results are doubtful; see the notes after them.", "values": {"gap_slope_with_pressure_meV_per_GPa": null, "gap_slope_with_log_volume_eV": null, "least_direct_gap_slope_with_log_volume_eV": null, "hydrostatic_bulk_modulus_GPa": 36.1}, "structure": {"cell": {"a": 9.58, "b": 5.103, "c": 7.36, "beta": 95.17}, "sites": [["Cs", "2e", 0, 0.0868, 0.25], ["Lu", "2f", 0.5, 0.0211, 0.25], ["W", "4g", 0.3121, 0.482, 0.4987], ["O", "4g", 0.145, 0.3913, 0.9573], ["O", "4g", 0.2959, 0.183, 0.6224], ["O", "4g", 0.3346, 0.3442, 0.2662], ["O", "4g", 0.4496, 0.2535, 0.9754]], "relaxed_in": "r²SCAN", "starting_structure": "a measured one from the Crystallography Open Database"}, "ground_state": {"method": "r²SCAN", "program": "dft", "energy_above_hull_meV_per_atom": 0, "band_gap_eV": 3.85, "band_gap_with_spin_orbit_eV": 3.8, "magnetic_order": "none"}, "notes_on_the_results": {"notes": ["With 2% less and more volume (steps of 0.02 in ln V), and the shape and atoms relaxed, the pressure changes by +0.80 and −0.64 GPa, which is a bulk modulus of 36.1 GPa. Each 1% of volume changes a by 0.69%, b by 0.01% and c by 0.28%, and the angles too.", "The r²SCAN gap changes by −14 meV when squeezed and by +34 meV when stretched. Those make no single slope. The squeezed side alone gives a dE/d ln V of 0.70 eV and the stretched side 1.72, and neither counts as a result.", "The least direct gap changes by −2 meV when squeezed and by +33 meV when stretched. Those make no single slope. The squeezed side alone gives a dE/d ln V of 0.08 eV and the stretched side 1.65, and neither counts as a result."]}, "run_times": {"this_property": ["r²SCAN relaxation in a fixed cell, 9 runs (24 atoms, 120 k-points): from 15 s (1 step) to 46 s (7 steps) on 16 vCPUs (AMD EPYC), summing to 4.5 min.", "r²SCAN single point with band energies, 3 runs (24 atoms, 32 k-points): from 11 s (bands at 55 k-points) to 11 s (bands at 32 k-points) on 16 vCPUs (AMD EPYC), summing to 33 s.", "Together these used 81 vCPU-minutes."]}}